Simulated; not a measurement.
{"formula": "Mn2Pd3Pt2", "space_group": "C2/m", "property": "magnetocrystalline anisotropy and orbital moments", "method": {"name": "r²SCAN with spin–orbit coupling, in the projected form, by second variation, summed by tetrahedra", "program": "dft", "known_error": "On 20 ferromagnetic metals in our tests, given their measured structures and orders, it had the measured easy direction for 16 and the anisotropy constant within a factor of two for 10, but another order can reverse its sign. r²SCAN has no unique form for spins that can tilt. On 60 random magnets with small cells, in the DFT code but with smearing, older PAW data and coarser k-meshes, the spin–orbit part in its multicollinear form, which we trust less, differed from the projected form's by a median of 21%, and had the other sign for 6. In the projected form, second variation came within 10% of self-consistent runs for 56 of the 58 of those that had both."}, "notes": ["In the calculated order, spins are opposed in all of the Mn–Mn pairs at 2.81 Å and in none at 3.85 Å. The real crystal's pattern can be another.", "With so heavy an element, second variation can be a third off a self-consistent result.", "The anisotropy is for 0 K, and includes the dipolar energy. We haven't tested the orbital moments against measurements.", "An element's sites are numbered as they come in the structure.", "The remaining notes are on the crystal's structure and ground state.", "A non-collinear magnetic order, of which none was calculated, may be lower.", "r²SCAN can give a metal moments that are too large, or that the real one lacks, and can choose the wrong order."], "values": {"anisotropy_constant_MJ_per_m3": 5.04, "anisotropy_energy_meV_per_magnetic_atom": 1.6, "easy_axis": "[1 0 −0.40]", "hard_axis": "[0.29 0 1]", "direction_is_clear_of_the_k_point_error": true, "orbital_moments_μB": {"spins along [1 0 −0.40]": {"Mn": 0.029, "Pd1": -0.001, "Pd2": 0.004}, "spins along b": {"Mn": 0.026, "Pd1": 0.002, "Pd2": -0.001}}}, "structure": {"cell": {"a": 8.802, "b": 3.854, "c": 6.232, "beta": 98.61}, "sites": [["Mn", "4i", 0.4263, 0, 0.2842], ["Pd", "2a", 0, 0, 0], ["Pd", "4i", 0.2834, 0, 0.8551], ["Pt", "4i", 0.1377, 0, 0.4259]], "relaxed_in": "r²SCAN", "starting_structure": "a calculated one from the Alexandria database"}, "ground_state": {"method": "r²SCAN", "program": "dft", "energy_above_hull_meV_per_atom": 41, "magnetic_order": "antiferromagnetic"}, "notes_on_the_results": {"notes": ["Spin–orbit coupling is added to the collinear state by second variation. In r²SCAN the spin moments within atomic spheres are Mn ±4.10, Pd1 ±0.08 μB.", "The easiest direction is [1 0 −0.40]. Spins along b cost 1.64 meV per magnetic atom more, and along [0.29 0 1], the hardest, 2.46. The barrier between the first two is K = 5.04 MJ/m³, to within about 0.11 from the k-points and how they are summed.", "In meV per magnetic atom, the energy along b less that along [1 0 −0.40] is made of +1.75 from spin–orbit coupling in second variation with smearing, −0.07 from removing the smearing and −0.04 from the dipolar fields between the atoms (without a sample's shape). Half the change in each element's spin–orbit energy is Mn −0.05, Pd −0.16, Pt +1.84. That splits what two elements cause together equally between them, and would add up to the first part if second order were exact.", "Orbital moments are means over a site's atoms, projected on orthogonalised (Löwdin) atomic orbitals, in second variation, and positive where parallel to the atom's spin.", "The dipolar part is summed over the spin density of the run without spin–orbit coupling. It leaves out each atom's field on itself, taking an atom to be all the points that lie nearest to it.", "In its projected form, r²SCAN sees the spin density only along the direction that is being tested, so a tilt of the spins away from that direction has no exchange field.", "The finest k-mesh has 1,800 points. The directions' energies are summed on it by tetrahedra, which have no smearing but converge more slowly with the k-mesh. The density, the spin and orbital moments and the elements' shares have a Gaussian smearing of 0.1 eV. The PAW data and the cutoff, of 627 eV, are the defaults of the DFT code."]}, "run_times": {"this_property": ["r²SCAN single point (14 atoms, 225 k-points, spin-polarised): 73 s on 8 vCPUs (Intel Xeon).", "NumPy and SciPy, dipolar sum over the spin density: 8 s on 8 vCPUs (Intel Xeon).", "r²SCAN single point with force-theorem magnetic anisotropy, continued from the converged state (14 atoms, 225 k-points, 1,800-point k-mesh for the non-self-consistent bands, spin-polarised): 12 min on 8 vCPUs (Intel Xeon).", "Together these used 1.8 vCPU-hours."]}}